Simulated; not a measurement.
{"formula": "C12H8O3", "space_group": "P-1", "property": "relaxed structure and formation energy", "method": {"name": "r²SCAN+rVV10", "program": "dft", "known_error": "On molecular and organic crystals with hydrogen in our tests, none with a Hubbard U, it put 14 formation energies 0.1 eV per atom below their measured enthalpies, and made volumes 5% too small, on average. Its competing phases and elements may have used any of our builds. Put on one zero, their energies agreed within 0.13 meV per atom in nine of ten, but about one magnetic run in fifty ended in another state."}, "notes": ["A learned potential took the relaxation's first steps, and DFT finished it. No distortion of lower symmetry was looked for, except any that an order of spins or orbitals brings, so the crystal may be unstable against one.", "The hull is built from a list of measured and predicted phases of these elements, in the same method. Most of those were relaxed by a learned potential and then loosely by DFT, which in a few left the potential's cell as it was.", "The formation energy leaves out zero-point energy, which matters with so much hydrogen.", "The cohesive energy is relative to free atoms, and not to free molecules.", "An organic compound can lie far above the hull and still keep, since its bonds change only over high barriers.", "The groups are judged by their atoms' distances, and leave out bonds to metals.", "A label such as C1 counts that element's sites, in the structure's order.", "The formation energy is relative to graphite, H₂ molecules and O₂ molecules.", "Our list of phases has no other structure of this formula, so none was compared.", "In a crystal of molecules, the gap in r²SCAN+rVV10 was typically 35 to 45% narrower than by G₀W₀ in our tests."], "values": {"formation_energy_eV_per_atom": -0.219, "energy_above_hull_meV_per_atom": 227, "cohesive_energy_eV_per_atom": 5.43, "band_gap_eV": 2.83, "gap_is_direct": false, "least_direct_gap_eV": 2.84, "density_g_per_cm3": 1.56, "volume_Å3_per_atom": 9.24, "magnetic_order": "none", "covalent_groups_of_non_metals_per_formula_unit": {"C12H8O3": 1}, "dimensions_of_bonding": 0, "is_polar": false, "nearest_neighbours_Å": {"C–H": 1.08, "C–O": 1.22, "C–C": 1.36}, "neighbours": {"C1 and C5": "3 C at 1.38 to 1.43 Å", "C2, C6, C8, C10 and C11": "1 H at 1.08 Å and 2 C at 1.36 to 1.40 Å (C–C–C 116 to 121°)", "C3": "2 O at 1.22 and 1.40 Å and 1 C at 1.42 Å", "C4, C7 and C9": "2 C at 1.36 to 1.48 Å and 1 O at 1.35 to 1.38 Å", "C12": "3 H (2 at 1.09 and 1 at 1.10 Å) and 1 C at 1.48 Å", "H1, H2, H3, H4, H5, H6, H7 and H8": "1 C at 1.08 to 1.10 Å", "O1 and O3": "2 C at 1.35 to 1.40 Å (106 to 124° apart)", "O2": "1 C at 1.22 Å"}, "lowest_mixture_of_other_formulas": [{"formula": "C", "share_of_atoms": 0.5}, {"formula": "H2O", "space_group": "R-3", "share_of_atoms": 0.391, "formation_energy_eV_per_atom": -1.067, "structure_is_from": "the Materials Project"}, {"formula": "CH4", "space_group": "I-43m", "share_of_atoms": 0.109, "formation_energy_eV_per_atom": -0.258, "structure_is_from": "the Materials Project"}], "energy_above_that_mixture_meV_per_atom": 227}, "measured": ["Measured at 120 K: a = 7.147 Å, b = 7.355 Å, c = 9.325 Å, α = 69.76°, β = 81.89° and γ = 75.22° (Burns et al., Dalton transactions, 2010; COD 7030431). The relaxed volume is 4.3% smaller. In the measured cell, the relaxed fractional coordinates put every atom but H within 0.04 Å of its measured place, and every H within 0.20 Å. A measured place of H is often rough, above all where it was found with X-rays, which hardly see H and put it too near the atom that it is bonded to.", "Measured: volume 9.65 Å³/atom (120 K, diffraction)."], "structure": {"cell": {"a": 7.087, "b": 7.212, "c": 9.154, "alpha": 70.27, "beta": 81.67, "gamma": 75.22}, "sites": [["C", "2i", 0.0177, 0.1769, 0.0711], ["C", "2i", 0.0401, 0.5321, 0.6886], ["C", "2i", 0.0499, 0.9455, 0.7842], ["C", "2i", 0.0709, 0.3899, 0.8329], ["C", "2i", 0.0794, 0.6823, 0.0631], ["C", "2i", 0.1532, 0.3945, 0.3519], ["C", "2i", 0.2146, 0.1757, 0.0395], ["C", "2i", 0.2722, 0.6071, 0.1056], ["C", "2i", 0.2888, 0.9446, 0.2844], ["C", "2i", 0.3066, 0.4629, 0.2503], ["C", "2i", 0.3565, 0.0594, 0.1456], ["C", "2i", 0.4113, 0.8155, 0.4147], ["H", "2i", 0.159, 0.5858, 0.6112], ["H", "2i", 0.1832, 0.2801, 0.4637], ["H", "2i", 0.3566, 0.859, 0.5193], ["H", "2i", 0.3918, 0.6572, 0.027], ["H", "2i", 0.405, 0.6576, 0.4397], ["H", "2i", 0.4561, 0.3989, 0.2832], ["H", "2i", 0.4381, 0.1691, 0.6162], ["H", "2i", 0.5098, 0.0618, 0.1259], ["O", "2i", 0.097, 0.9404, 0.3178], ["O", "2i", 0.2166, 0.9629, 0.7387], ["O", "2i", 0.2508, 0.3025, 0.8961]], "relaxed_in": "r²SCAN+rVV10", "before_relaxation": {"source": "a measured one from the Crystallography Open Database", "space_group": "P-1", "cell": {"a": 7.147, "b": 7.355, "c": 9.325, "alpha": 69.76, "beta": 81.89, "gamma": 75.22}, "sites": [["C", "2i", 0.0175, 0.1782, 0.0705], ["C", "2i", 0.0397, 0.5297, 0.6923], ["C", "2i", 0.05, 0.9435, 0.7855], ["C", "2i", 0.0694, 0.3891, 0.8356], ["C", "2i", 0.0794, 0.6816, 0.0629], ["C", "2i", 0.1519, 0.3972, 0.3488], ["C", "2i", 0.2117, 0.1762, 0.0408], ["C", "2i", 0.2707, 0.6069, 0.1058], ["C", "2i", 0.2873, 0.9471, 0.2828], ["C", "2i", 0.304, 0.4641, 0.2494], ["C", "2i", 0.3541, 0.0599, 0.1467], ["C", "2i", 0.4079, 0.8176, 0.4132], ["H", "2i", 0.1419, 0.5731, 0.627], ["H", "2i", 0.1792, 0.3021, 0.444], ["H", "2i", 0.3602, 0.857, 0.502], ["H", "2i", 0.3727, 0.6511, 0.0407], ["H", "2i", 0.4017, 0.6819, 0.4344], ["H", "2i", 0.4305, 0.4121, 0.2799], ["H", "2i", 0.4601, 0.1697, 0.6125], ["H", "2i", 0.4849, 0.061, 0.1243], ["O", "2i", 0.0951, 0.9434, 0.3157], ["O", "2i", 0.2152, 0.9594, 0.742], ["O", "2i", 0.2493, 0.3019, 0.8987]]}}, "notes_on_the_results": {"notes": ["The strongest bonds, judged by their lengths, form separate C₁₂H₈O₃ groups, and the shortest contact between those is H–H at 2.21 Å. Between atoms other than H it is C–C at 3.28 Å.", "No moments survive from a start with parallel spins.", "The band gap is indirect, from the zone-boundary point k = (0, 0.5, 0.5) to the zone-boundary point k = (0.5, 0.5, 0.5). The least direct gap lies at the zone-boundary point k = (0.5, 0.5, 0.5). Here k is in the reciprocal axes of the conventional cell."]}, "run_times": {"relaxation_and_ground_state": ["The learned potential PET-MAD, first guess at the structure, which DFT may not use (46 atoms): 29 s on 4 vCPUs (AMD EPYC).", "r²SCAN+rVV10 single point (46 atoms, 24 k-points, spin-polarised): 11 s on 16 vCPUs (AMD EPYC).", "r²SCAN+rVV10 relaxation, 3 runs (46 atoms): from 9 s (24 k-points, 2 steps) to 28 s (24 k-points, 15 steps) on 16 vCPUs (AMD EPYC), summing to 57 s.", "r²SCAN+rVV10 single point with band energies, 2 runs (46 atoms, 24 k-points): 9 s (bands at 30 k-points) and 16 s (bands at 106 k-points) on 16 vCPUs (AMD EPYC).", "Together these used 27 vCPU-minutes."]}}